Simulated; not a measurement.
{"material": "amorphous SiO₂/largely crystalline HfO₂ with an oxide layer of 75% Yb and 25% Be", "family": "dipole layers between amorphous silica and largely crystalline hafnia", "design": {"dopant": "Be", "codopant": "Yb", "share": 75}, "added_cations_1e14_per_cm2": {"Be": 1.81, "Yb": 5.44}, "method": "Learned potentials made this structure. NEP89 quenched the two films, and PET-MAD relaxed them, and then, with every mass set to 25 u, melted the middle of the stack at 5000 K, held it at 3200 K for 4.5 ps, cooled it to 1400 K in 9 ps and then to 100 K, and relaxed it. r²SCAN in VASP at 420 eV (PAW, Γ point, dipole correction) then relaxed it for up to 12 steps, towards 0.12 eV/Å. Atoms tagged 0 stayed where the potentials put them, and those tagged 2 moved as one body. A threshold shift is the vacuum step of a blank, which is the same stack with a layer of HfO₂, less this stack's. The learned potential is poor for open 4f shells, so it melted Lu in place of Yb, and only the DFT relaxation tells the two apart. There Yb is trivalent, with its 4f electrons held in the core, so their levels are left out of the gap. Our DFT code has no PAW file of Eu, Gd or Yb with 4f in the core, so VASP calculated these cells. The undoped ones are our DFT code's.", "check_against_measurements": "This method missed its check: for six elements, differences between mean shifts were 0.32 V off, where 0.25 was allowed and predicting no change gives 0.44. That supports a large change's direction, and not its size. The other quantities are unchecked. No measured shift was compared for Be. No measured shift was compared for Yb.", "limits": "There is no silicon channel, gate metal or fixed charge, and the layer was put at the interface by hand. The potentials have no explicit long-range electrostatics. PET-MAD's energies favour large dipoles more than r²SCAN's do, so it probably exaggerates differences between layers. The slab's free faces can set its gap. The melt's height is fixed by an assumed volume for each oxide, which the added thickness mostly repeats.", "note": "This is one small glass. Its step scatters from glass to glass by 0.6 to 1.2 V, depending on the layer, so only the mean of many is a prediction. A state's shares are of its weight inside VASP's PAW spheres, and another division would give other shares.", "zero_of_the_shifts": "The blank only adds HfO₂ to HfO₂, which should shift nothing, yet its vacuum step lies 0.26 ± 0.05 V from that of the stack with no layer, for an unknown cause. So the zero of these shifts is unsure by about that much, and those from the blank were mostly more negative than the measured ones.", "threshold_shift_of_all_cells_V": {"mean": -0.31, "standard_error": 0.082, "cells": 125, "mean_from_the_stack_with_no_layer": -0.051}, "r2SCAN": {"vacuum_step_hafnia_less_silica_eV": -0.377, "slab_gap_eV": 3.763, "highest_filled_state_shares": {"O": 0.93, "Si": 0.0, "Hf": 0.07, "Be": 0.0, "Yb": 0.0}, "lowest_empty_state_shares": {"O": 0.25, "Si": 0.03, "Hf": 0.12, "Be": 0.0, "Yb": 0.6}, "threshold_shift_V": -1.124, "largest_force_left_eV_per_angstrom": 0.205, "dopants": {"Be": {"effective_coordination_number": 2.89, "oxygen_bond_angstrom": 1.554, "share_of_its_oxygens_on_Si": 0.67, "share_of_its_oxygens_on_Hf": 0.33}, "Yb": {"effective_coordination_number": 4.55, "oxygen_bond_angstrom": 2.171, "share_of_its_oxygens_on_Si": 0.58, "share_of_its_oxygens_on_Hf": 0.5}}, "Si_O_Si_bridges": 40, "oxygens_on_one_Si": 16, "O_O_bonds": 0}, "structure_from_the_learned_potentials": {"cell_angstrom": [10.5, 10.5, 29.0], "elements": "O Si O O O O Si O O O Si O O O Si O O Si O Si O Si O O O Si O Si Si O Si Si O O O O Si O O O O O Si O O O O O Si Si Si Si O O O O O O O O Si O O Si Si Si O O Si O Si O O Hf O Hf Hf Hf Hf O Hf O Hf Hf O O Hf O Hf O Hf O Hf O O Hf O O O Hf O Hf O O O O O O O O O O Hf O O O O O O O O O O O Hf Hf Hf O Hf O O Hf O O O O Hf O Hf O Hf O O O O Be O Yb Yb O Yb O O Be O O O Yb Yb O Yb O O", "tags": "0101000010011010010001010111010000100011110111101101010110111110100100111122112212211212121122221111122122211221212221111222122111121211122221211111111111111111111", "positions_angstrom": [[2.121, 7.28, 5.299], [6.442, 9.204, 9.934], [10.264, 1.556, 8.034], [4.408, 6.045, 15.927], [2.691, 8.242, 7.788], [8.355, 8.876, 6.853], [4.831, 10.38, 6.182], [0.05, 10.174, 6.073], [8.714, 2.938, 11.293], [6.27, 8.581, 8.421], [0.687, 0.964, 6.81], [5.053, 2.079, 11.996], [0.833, 2.435, 10.291], [10.127, 7.461, 5.67], [1.91, 7.505, 11.465], [0.096, 8.623, 8.086], [5.405, 4.219, 6.449], [5.766, 4.49, 9.859], [1.073, 3.748, 7.639], [0.381, 2.865, 8.793], [3.674, 9.359, 5.604], [8.81, 4.393, 10.425], [3.021, 3.514, 5.776], [0.198, 2.725, 12.802], [0.8, 4.905, 5.315], [4.091, 7.346, 14.992], [2.526, 7.715, 15.015], [4.792, 3.724, 12.492], [0.868, 6.426, 5.883], [7.411, 0.784, 12.462], [1.425, 3.586, 6.063], [3.498, 0.993, 8.405], [4.831, 1.484, 5.708], [4.603, 10.494, 7.775], [9.808, 0.564, 11.408], [6.742, 6.724, 6.692], [9.913, 8.779, 6.623], [4.023, 2.496, 8.007], [3.588, 1.15, 10.005], [1.91, 6.139, 12.281], [8.024, 4.261, 20.067], [7.305, 4.909, 10.169], [6.857, 8.356, 6.935], [5.719, 8.251, 11.035], [0.686, 8.468, 11.953], [9.606, 3.892, 9.113], [7.981, 9.419, 10.432], [1.055, 6.288, 7.501], [4.702, 8.513, 12.309], [8.44, 10.23, 11.766], [1.317, 7.613, 8.391], [6.814, 1.492, 15.859], [0.813, 2.128, 5.66], [6.127, 1.603, 14.401], [2.126, 0.716, 7.553], [5.844, 2.853, 9.662], [3.477, 3.676, 13.415], [6.137, 9.443, 5.939], [4.714, 4.605, 11.107], [1.56, 7.237, 9.908], [5.133, 1.592, 10.427], [4.756, 7.344, 13.478], [10.018, 7.088, 13.943], [5.452, 5.758, 7.062], [10.168, 2.117, 11.41], [3.242, 7.932, 6.271], [4.287, 6.706, 6.455], [5.932, 0.249, 10.098], [4.372, 2.923, 6.464], [5.309, 5.519, 8.669], [10.318, 8.596, 13.273], [8.842, 9.141, 12.889], [8.538, 8.704, 17.563], [8.137, 0.03, 18.329], [2.715, 3.301, 21.68], [4.466, 4.715, 22.166], [9.556, 4.254, 16.128], [2.726, 3.316, 19.533], [4.465, 9.962, 22.179], [6.22, 5.827, 21.886], [4.556, 0.379, 18.553], [9.714, 3.297, 21.684], [0.965, 4.713, 22.166], [4.619, 5.755, 17.945], [4.607, 2.064, 19.666], [2.715, 0.575, 21.883], [2.66, 8.343, 19.603], [4.464, 8.588, 23.651], [9.522, 2.762, 19.648], [7.961, 3.34, 23.639], [6.764, 7.972, 19.639], [0.719, 3.915, 15.157], [9.716, 2.046, 23.268], [2.714, 8.549, 21.696], [4.462, 3.343, 23.637], [0.966, 9.961, 22.179], [9.795, 1.117, 18.285], [6.327, 7.02, 17.783], [8.733, 4.93, 14.335], [10.076, 5.992, 19.046], [3.011, 9.667, 17.928], [7.967, 4.713, 22.169], [0.965, 6.147, 23.697], [2.865, 1.336, 15.344], [4.466, 0.904, 23.696], [6.212, 3.303, 21.682], [6.213, 8.55, 21.696], [9.731, 3.952, 18.099], [8.366, 6.886, 19.665], [0.966, 0.903, 23.698], [0.968, 3.342, 23.637], [0.451, 9.443, 14.476], [2.716, 7.294, 23.275], [4.486, 4.601, 20.011], [7.971, 6.147, 23.7], [9.715, 0.57, 21.888], [6.217, 0.575, 21.886], [0.699, 9.752, 16.959], [5.577, 1.573, 16.95], [7.521, 0.082, 16.211], [1.096, 7.251, 18.948], [9.717, 5.825, 21.882], [9.714, 8.546, 21.695], [4.465, 6.148, 23.695], [6.701, 8.462, 16.445], [7.964, 9.96, 22.181], [6.216, 2.051, 23.267], [1.035, 2.154, 19.727], [1.229, 0.495, 18.455], [4.811, 8.671, 15.735], [0.879, 4.682, 20.03], [2.716, 2.052, 23.265], [7.892, 9.64, 20.071], [2.714, 5.827, 21.881], [7.896, 7.52, 15.211], [4.301, 7.221, 19.312], [6.216, 3.358, 19.561], [7.966, 0.902, 23.701], [9.717, 7.293, 23.275], [0.966, 8.588, 23.651], [6.217, 7.296, 23.277], [4.292, 9.784, 20.137], [7.961, 8.587, 23.653], [7.58, 1.852, 19.22], [9.908, 6.103, 16.906], [8.575, 6.497, 14.347], [6.125, 4.158, 13.246], [0.281, 5.213, 13.066], [1.895, 2.554, 14.043], [5.759, 4.117, 17.727], [3.964, 2.923, 16.494], [4.997, 9.953, 12.952], [1.218, 9.846, 20.013], [5.908, 0.668, 13.088], [3.233, 8.416, 11.626], [2.876, 1.753, 17.977], [6.153, 9.623, 18.224], [7.71, 2.96, 13.465], [2.401, 9.708, 15.664], [3.029, 4.375, 17.797], [10.026, 8.155, 16.189], [9.604, 5.364, 11.392], [8.007, 2.672, 15.737]]}, "structure_after_r2SCAN": {"cell_angstrom": [10.5, 10.5, 29.0], "elements": "O Si O O O O Si O O O Si O O O Si O O Si O Si O Si O O O Si O Si Si O Si Si O O O O Si O O O O O Si O O O O O Si Si Si Si O O O O O O O O Si O O Si Si Si O O Si O Si O O Hf O Hf Hf Hf Hf O Hf O Hf Hf O O Hf O Hf O Hf O Hf O O Hf O O O Hf O Hf O O O O O O O O O O Hf O O O O O O O O O O O Hf Hf Hf O Hf O O Hf O O O O Hf O Hf O Hf O O O O Be O Yb Yb O Yb O O Be O O O Yb Yb O Yb O O", "tags": "0101000010011010010001010111010000100011110111101101010110111110100100111122112212211212121122221111122122211221212221111222122111121211122221211111111111111111111", "positions_angstrom": [[2.121, 7.28, 5.299], [6.58, 9.147, 9.938], [10.264, 1.556, 8.034], [4.963, 5.748, 15.952], [2.691, 8.242, 7.788], [8.355, 8.876, 6.853], [4.831, 10.38, 6.182], [0.05, 10.174, 6.073], [8.821, 2.813, 11.317], [6.27, 8.581, 8.421], [0.687, 0.964, 6.81], [5.161, 1.996, 11.974], [0.913, 2.422, 10.253], [10.127, 7.461, 5.67], [2.152, 7.356, 11.426], [0.096, 8.623, 8.086], [5.405, 4.219, 6.449], [5.813, 4.458, 9.859], [1.073, 3.748, 7.639], [0.381, 2.865, 8.793], [3.674, 9.359, 5.604], [8.861, 4.317, 10.496], [3.021, 3.514, 5.776], [0.377, 2.552, 12.779], [0.8, 4.905, 5.315], [4.584, 7.032, 15.024], [3.006, 7.388, 15.065], [4.925, 3.59, 12.518], [0.868, 6.426, 5.883], [7.665, 0.554, 12.506], [1.425, 3.586, 6.063], [3.498, 0.993, 8.405], [4.831, 1.484, 5.708], [4.603, 10.494, 7.775], [10.003, 0.444, 11.332], [6.742, 6.724, 6.692], [9.913, 8.779, 6.623], [4.023, 2.496, 8.007], [3.662, 1.095, 10.004], [2.095, 5.931, 12.129], [8.725, 3.824, 20.102], [7.364, 4.841, 10.2], [6.857, 8.356, 6.935], [6.001, 8.105, 11.04], [1.056, 8.396, 12.023], [9.619, 3.873, 9.141], [8.148, 9.344, 10.373], [1.055, 6.288, 7.501], [5.002, 8.256, 12.334], [8.689, 10.045, 11.74], [1.317, 7.613, 8.391], [7.282, 1.167, 15.909], [0.813, 2.128, 5.66], [6.456, 1.31, 14.502], [2.126, 0.716, 7.553], [5.88, 2.814, 9.627], [3.584, 3.481, 13.419], [6.137, 9.443, 5.939], [4.846, 4.55, 11.176], [1.646, 7.235, 9.889], [5.222, 1.527, 10.416], [5.14, 7.057, 13.462], [10.391, 6.846, 13.905], [5.452, 5.758, 7.062], [10.292, 2.009, 11.386], [3.242, 7.932, 6.271], [4.287, 6.706, 6.455], [6.025, 0.17, 10.136], [4.372, 2.923, 6.464], [5.309, 5.519, 8.669], [10.629, 8.398, 13.309], [9.178, 8.948, 12.827], [9.055, 8.359, 17.545], [8.74, -0.324, 18.363], [3.387, 2.798, 21.697], [5.137, 4.212, 22.183], [9.938, 3.949, 16.165], [3.443, 2.827, 19.55], [5.137, 9.46, 22.197], [6.891, 5.324, 21.903], [5.146, -0.049, 18.615], [10.386, 2.795, 21.701], [1.637, 4.21, 22.183], [5.286, 5.315, 17.927], [5.245, 1.639, 19.682], [3.387, 0.072, 21.901], [3.293, 7.866, 19.628], [5.136, 8.086, 23.668], [10.259, 2.371, 19.66], [8.633, 2.837, 23.656], [7.444, 7.58, 19.635], [1.035, 3.553, 15.136], [10.388, 1.544, 23.285], [3.386, 8.046, 21.713], [5.133, 2.84, 23.654], [1.638, 9.458, 22.197], [10.445, 0.678, 18.398], [6.897, 6.707, 17.8], [9.079, 4.66, 14.359], [10.692, 5.539, 19.056], [3.6, 9.231, 17.974], [8.639, 4.21, 22.186], [1.636, 5.644, 23.714], [3.2, 1.01, 15.291], [5.138, 0.401, 23.713], [6.884, 2.8, 21.699], [6.884, 8.048, 21.713], [10.359, 3.511, 18.048], [9.002, 6.465, 19.645], [1.638, 0.4, 23.715], [1.64, 2.839, 23.654], [0.784, 9.183, 14.547], [3.387, 6.791, 23.292], [5.131, 4.123, 20.042], [8.642, 5.644, 23.717], [10.387, 0.067, 21.906], [6.889, 0.073, 21.903], [1.266, 9.31, 17.035], [6.07, 1.237, 17.02], [8.035, -0.223, 16.224], [1.72, 6.762, 18.997], [10.388, 5.322, 21.899], [10.385, 8.044, 21.712], [5.137, 5.645, 23.712], [7.199, 8.16, 16.48], [8.636, 9.458, 22.199], [6.887, 1.548, 23.284], [1.731, 1.684, 19.776], [1.848, 0.022, 18.551], [5.313, 8.372, 15.743], [1.432, 4.16, 20.026], [3.388, 1.549, 23.282], [8.555, 9.228, 20.078], [3.386, 5.324, 21.898], [8.306, 7.235, 15.197], [4.855, 6.71, 19.304], [6.904, 2.958, 19.588], [8.637, 0.399, 23.718], [10.389, 6.79, 23.292], [1.637, 8.086, 23.668], [6.889, 6.793, 23.294], [4.937, 9.296, 20.158], [8.632, 8.084, 23.67], [8.21, 1.47, 19.185], [10.383, 5.746, 16.939], [8.97, 6.222, 14.347], [6.262, 3.932, 13.326], [0.585, 4.932, 13.045], [2.109, 2.17, 13.986], [6.607, 3.856, 17.83], [4.387, 2.396, 16.396], [5.281, 9.684, 13.039], [1.858, 9.349, 20.07], [6.277, 0.306, 13.239], [3.549, 8.141, 11.624], [3.477, 1.268, 17.992], [6.765, 9.29, 18.267], [7.913, 2.811, 13.521], [2.922, 9.363, 15.734], [3.751, 3.866, 17.789], [10.552, 7.788, 16.22], [9.704, 5.214, 11.496], [8.405, 2.386, 15.727]]}, "run_times": ["melt and quench of 2 cells with the learned potential PET-MAD, 64 runs (163 atoms): 3,358 to 9,322 s each on 4 vCPUs (AMD EPYC).", "r²SCAN relaxation in VASP, 128 runs (163 atoms): 1,114 to 22,033 s each on 16 vCPUs (AMD EPYC, Intel Xeon).", "HSE06 single point in VASP, 4 runs (163 atoms): 1,211 to 2,397 s each on 16 vCPUs (AMD EPYC, Intel Xeon)."]}